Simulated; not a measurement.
{"formula": "HfAsS", "space_group": "Immm", "property": "plasma frequency and Fermi velocity", "method": {"name": "r²SCAN", "program": "Our DFT code and BoltzTraP2 26.3.1", "known_error": "In our tests on 28 metals, its plasma frequencies missed the measured ones by 13% in the median and were mostly too high, most of all in the magnets Fe and FeSn, at 1.7 and 2.6 times the measured."}, "notes": ["BoltzTraP2 interpolated the bands from 6581 irreducible k-points. The sums over the Fermi surface are at 300 K, without spin–orbit coupling. The plasma frequency is Drude's, unscreened. All electrons are taken to have one mean free path λ, which isn't calculated. Correlations that make electrons heavier are left out."], "values": {"plasma_frequency_eV": 1.95, "rms_fermi_velocity_1e5_m_per_s": 4.06, "resistivity_times_mean_free_path_1e-16_ohm_m2": 58.4, "lowest_plasma_frequency_eV": 0.86, "highest_plasma_frequency_eV": 3.05, "resistivity_times_mean_free_path_along_best_axis_1e-16_ohm_m2": 25.2, "resistivity_times_mean_free_path_along_worst_axis_1e-16_ohm_m2": 231}, "structure": {"cell": {"a": 3.61, "b": 5.084, "c": 12.357}, "sites": [["Hf", "4i", 0, 0, 0.3619], ["As", "4g", 0, 0.2361, 0], ["S", "4j", 0.5, 0, 0.2133]], "relaxed_in": "r²SCAN", "starting_structure": "a calculated one from the Alexandria database"}, "ground_state": {"method": "r²SCAN", "program": "our DFT code", "energy_above_hull_meV_per_atom": 0, "magnetic_order": "none"}, "repeats": [{"of": "a sum over the Fermi surface", "report": ["Fermi surface at 300 K, on the structure that our DFT code relaxed, by BoltzTraP2 on VASP's bands in r²SCAN without spin–orbit coupling.", "The plasma frequency is 3.05 eV along a, 1.14 along b and 0.86 along c, with a root mean square of 1.95. The root-mean-square velocity is 4.05 × 10⁵ m/s. On its own k-mesh and at 300 K, this sum has 0.17 states per eV and atom at the Fermi level.", "With one mean free path for all electrons, the resistivity times that path is 25.1 × 10⁻¹⁶ Ω m² along a, 135 along b and 231 along c, with a harmonic mean of 58.2.", "Each run chooses its own uniform k-mesh, which here has 48,000 points, so part of any difference from another run may be the mesh's."], "run_times": {"this_calculation": ["BoltzTraP2, band interpolation and Boltzmann transport, 4 runs (6 atoms, 3 bands): from 2 s (149 irreducible k-points) to 27 s (2,155 irreducible k-points) on 4 vCPUs (AMD EPYC), summing to 37 s.", "BoltzTraP2, band interpolation and Boltzmann transport (6 atoms, 3 bands, 6,581 irreducible k-points): 2.4 min on 32 vCPUs (AMD EPYC)."]}}], "notes_on_the_results": {"notes": ["The plasma frequency is 3.05 eV along a, 1.15 along b and 0.86 along c, with a root mean square of 1.95. On their own k-mesh, these sums have 0.17 states per eV and atom at the Fermi level.", "The resistivity times λ is 25.2 × 10⁻¹⁶ Ω m² along a, 135 along b and 231 along c, with a harmonic mean of 58.4."]}, "run_times": {"this_property": ["Our DFT code, r²SCAN single point with band energies (6 atoms, 384 k-points, bands at 149 k-points): 21 s on 4 vCPUs (AMD EPYC).", "Our DFT code, r²SCAN single point with band energies, 10 runs (6 atoms, 384 k-points): from 9 s (bands at 787 k-points) to 29 s (bands at 2,193 k-points) on 16 vCPUs (AMD EPYC), summing to 2.7 min.", "BoltzTraP2, band interpolation and Boltzmann transport, 4 runs (6 atoms, 3 bands): from 2 s (149 irreducible k-points) to 18 s (2,155 irreducible k-points) on 4 vCPUs (AMD EPYC), summing to 27 s.", "BoltzTraP2, band interpolation and Boltzmann transport (6 atoms, 3 bands, 6,581 irreducible k-points): 2.1 min on 32 vCPUs (Intel Xeon).", "Together these used 1.9 vCPU-hours."]}}